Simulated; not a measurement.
{"series": "recombinative desorption, as the strain changes (reaction: H* + H* → H₂(g); crystal: Ge; face: (001)-2×1; cover of the other sites: H; at the two atoms of one dimer (Ge–H and Ge–H))", "what_changes": "the strain", "about": "These values are gathered from the members' own records, and the series may have further members that aren't given here. A pair of members is compared in the methods that have both. The methods disagree on it if two put it in opposite orders, each by more than any stated margin, and it's otherwise too close to tell if one is within that margin. Signs are counted likewise. A percentage is null where the mean size is within the margin. Agreement between methods doesn't show that they're right.", "quantities": [{"quantity": "the barrier from the lowest earlier minimum on the surface to the saddle, in eV", "methods_and_checks": ["Plane-wave PAW DFT on slabs in the DFT code, with no zero-point terms. A learned potential proposed the structures, r²SCAN+rVV10 converged them, and any other method is a single point on those. This sort of step missed our check against measurements. Against 6 measured barriers to the desorption of H₂ from Si, Ge and diamond, and of HCl and HBr from Ge, with zero-point terms added and the lowest of our mechanisms for each, r²SCAN+rVV10 was off by 0.33 eV on average (15% of their mean size), and too high in 4. On the same structures the error was 0.34 eV (15%) in HSE06-D3(BJ), 0.43 eV (19%) in rev-vdW-DF2, 0.49 eV (21%) in RPBE. Of 8 differences over 0.3 eV between those cases, r²SCAN+rVV10 had the right sign in 8, and was off by 0.63 eV (39%) on average. Most of the references rest on desorption peaks with an assumed prefactor, and are uncertain by about 15%. The largest misses, on diamond, are each for one mechanism. RPBE has no dispersion term, so can put a state that dispersion binds, as it does a large adsorbed molecule, far too high. The methods' agreement is therefore also counted without it. A value “on a cluster” is a hybrid's on the slab, corrected to the named method on a cluster that is cut from it, and so isn't independent of that hybrid's."], "members": [{"member": "strained by −3.0% in its plane", "r²SCAN+rVV10": 2.21, "HSE06-D3(BJ)": 2.24, "rev-vdW-DF2": 1.93, "RPBE": 1.99, "ωB97M-V on a cluster": 2.51}, {"member": "strained by −1.5% in its plane", "r²SCAN+rVV10": 2.19, "HSE06-D3(BJ)": 2.25, "rev-vdW-DF2": 1.88, "RPBE": 1.95, "ωB97M-V on a cluster": 2.57}, {"member": "none", "r²SCAN+rVV10": 2.14, "HSE06-D3(BJ)": 2.2, "rev-vdW-DF2": 1.83, "RPBE": 1.91, "ωB97M-V on a cluster": 2.53}, {"member": "strained by +1.5% in its plane", "r²SCAN+rVV10": 2.1, "HSE06-D3(BJ)": 2.15, "rev-vdW-DF2": 1.78, "RPBE": 1.86, "ωB97M-V on a cluster": 2.49}], "agreement": {"margin": 0.03, "all methods but RPBE and ωB97M-V on a cluster": {"on_each_member's_sign": {"agree": 4, "disagree": 0}, "on_each_pair's_order": {"agree": 5, "disagree": 0, "too_close_to_tell": 1}}, "all methods": {"on_each_member's_sign": {"agree": 4, "disagree": 0}, "on_each_pair's_order": {"agree": 3, "disagree": 1, "too_close_to_tell": 2}}, "HSE06-D3(BJ) against r²SCAN+rVV10": {"on_each_member's_sign": {"agree": 4, "disagree": 0}, "on_each_pair's_order": {"agree": 5, "disagree": 0, "too_close_to_tell": 1}, "mean_difference": 0.05, "mean_absolute_difference_as_percent_of_the_mean_size": 2.3, "mean_absolute_difference_in_changes_between_members_as_percent_of_their_mean_size": 26.3}, "rev-vdW-DF2 against r²SCAN+rVV10": {"on_each_member's_sign": {"agree": 4, "disagree": 0}, "on_each_pair's_order": {"agree": 5, "disagree": 0, "too_close_to_tell": 1}, "mean_difference": -0.305, "mean_absolute_difference_as_percent_of_the_mean_size": 14.1, "mean_absolute_difference_in_changes_between_members_as_percent_of_their_mean_size": 31.6}, "RPBE against r²SCAN+rVV10": {"on_each_member's_sign": {"agree": 4, "disagree": 0}, "on_each_pair's_order": {"agree": 5, "disagree": 0, "too_close_to_tell": 1}, "mean_difference": -0.233, "mean_absolute_difference_as_percent_of_the_mean_size": 10.8, "mean_absolute_difference_in_changes_between_members_as_percent_of_their_mean_size": 18.4}, "ωB97M-V on a cluster against r²SCAN+rVV10": {"on_each_member's_sign": {"agree": 4, "disagree": 0}, "on_each_pair's_order": {"agree": 3, "disagree": 0, "too_close_to_tell": 3}, "mean_difference": 0.365, "mean_absolute_difference_as_percent_of_the_mean_size": 16.9, "mean_absolute_difference_in_changes_between_members_as_percent_of_their_mean_size": 73.7}}}, {"quantity": "the largest rise on the whole way from the reactants to the products, any desorption included, in eV", "methods_and_checks": ["Plane-wave PAW DFT on slabs in the DFT code, with no zero-point terms. A learned potential proposed the structures, r²SCAN+rVV10 converged them, and any other method is a single point on those. This sort of step missed our check against measurements. Against 6 measured barriers to the desorption of H₂ from Si, Ge and diamond, and of HCl and HBr from Ge, with zero-point terms added and the lowest of our mechanisms for each, r²SCAN+rVV10 was off by 0.33 eV on average (15% of their mean size), and too high in 4. On the same structures the error was 0.34 eV (15%) in HSE06-D3(BJ), 0.43 eV (19%) in rev-vdW-DF2, 0.49 eV (21%) in RPBE. Of 8 differences over 0.3 eV between those cases, r²SCAN+rVV10 had the right sign in 8, and was off by 0.63 eV (39%) on average. Most of the references rest on desorption peaks with an assumed prefactor, and are uncertain by about 15%. The largest misses, on diamond, are each for one mechanism. RPBE has no dispersion term, so can put a state that dispersion binds, as it does a large adsorbed molecule, far too high. The methods' agreement is therefore also counted without it. A value “on a cluster” is a hybrid's on the slab, corrected to the named method on a cluster that is cut from it, and so isn't independent of that hybrid's."], "members": [{"member": "strained by −3.0% in its plane", "r²SCAN+rVV10": 2.21, "HSE06-D3(BJ)": 2.24, "rev-vdW-DF2": 1.93, "RPBE": 1.99, "ωB97M-V on a cluster": 2.51}, {"member": "strained by −1.5% in its plane", "r²SCAN+rVV10": 2.19, "HSE06-D3(BJ)": 2.25, "rev-vdW-DF2": 1.88, "RPBE": 1.95, "ωB97M-V on a cluster": 2.57}, {"member": "none", "r²SCAN+rVV10": 2.14, "HSE06-D3(BJ)": 2.2, "rev-vdW-DF2": 1.83, "RPBE": 1.91, "ωB97M-V on a cluster": 2.53}, {"member": "strained by +1.5% in its plane", "r²SCAN+rVV10": 2.1, "HSE06-D3(BJ)": 2.15, "rev-vdW-DF2": 1.78, "RPBE": 1.86, "ωB97M-V on a cluster": 2.49}], "agreement": {"margin": 0.03, "all methods but RPBE and ωB97M-V on a cluster": {"on_each_member's_sign": {"agree": 4, "disagree": 0}, "on_each_pair's_order": {"agree": 5, "disagree": 0, "too_close_to_tell": 1}}, "all methods": {"on_each_member's_sign": {"agree": 4, "disagree": 0}, "on_each_pair's_order": {"agree": 3, "disagree": 1, "too_close_to_tell": 2}}, "HSE06-D3(BJ) against r²SCAN+rVV10": {"on_each_member's_sign": {"agree": 4, "disagree": 0}, "on_each_pair's_order": {"agree": 5, "disagree": 0, "too_close_to_tell": 1}, "mean_difference": 0.05, "mean_absolute_difference_as_percent_of_the_mean_size": 2.3, "mean_absolute_difference_in_changes_between_members_as_percent_of_their_mean_size": 26.3}, "rev-vdW-DF2 against r²SCAN+rVV10": {"on_each_member's_sign": {"agree": 4, "disagree": 0}, "on_each_pair's_order": {"agree": 5, "disagree": 0, "too_close_to_tell": 1}, "mean_difference": -0.305, "mean_absolute_difference_as_percent_of_the_mean_size": 14.1, "mean_absolute_difference_in_changes_between_members_as_percent_of_their_mean_size": 31.6}, "RPBE against r²SCAN+rVV10": {"on_each_member's_sign": {"agree": 4, "disagree": 0}, "on_each_pair's_order": {"agree": 5, "disagree": 0, "too_close_to_tell": 1}, "mean_difference": -0.233, "mean_absolute_difference_as_percent_of_the_mean_size": 10.8, "mean_absolute_difference_in_changes_between_members_as_percent_of_their_mean_size": 18.4}, "ωB97M-V on a cluster against r²SCAN+rVV10": {"on_each_member's_sign": {"agree": 4, "disagree": 0}, "on_each_pair's_order": {"agree": 3, "disagree": 0, "too_close_to_tell": 3}, "mean_difference": 0.365, "mean_absolute_difference_as_percent_of_the_mean_size": 16.9, "mean_absolute_difference_in_changes_between_members_as_percent_of_their_mean_size": 73.7}}}, {"quantity": "the reaction energy, in eV", "methods_and_checks": ["Plane-wave PAW DFT on slabs in the DFT code, with no zero-point terms. A learned potential proposed the structures, r²SCAN+rVV10 converged them, and any other method is a single point on those. This sort of step missed our check against measurements. Against 6 measured barriers to the desorption of H₂ from Si, Ge and diamond, and of HCl and HBr from Ge, with zero-point terms added and the lowest of our mechanisms for each, r²SCAN+rVV10 was off by 0.33 eV on average (15% of their mean size), and too high in 4. On the same structures the error was 0.34 eV (15%) in HSE06-D3(BJ), 0.43 eV (19%) in rev-vdW-DF2, 0.49 eV (21%) in RPBE. Of 8 differences over 0.3 eV between those cases, r²SCAN+rVV10 had the right sign in 8, and was off by 0.63 eV (39%) on average. Most of the references rest on desorption peaks with an assumed prefactor, and are uncertain by about 15%. The largest misses, on diamond, are each for one mechanism. RPBE has no dispersion term, so can put a state that dispersion binds, as it does a large adsorbed molecule, far too high. The methods' agreement is therefore also counted without it. A value “on a cluster” is a hybrid's on the slab, corrected to the named method on a cluster that is cut from it, and so isn't independent of that hybrid's."], "members": [{"member": "strained by −3.0% in its plane", "r²SCAN+rVV10": 1.39, "HSE06-D3(BJ)": 1.39, "rev-vdW-DF2": 0.94, "RPBE": 0.82, "ωB97M-V on a cluster": 1.48}, {"member": "strained by −1.5% in its plane", "r²SCAN+rVV10": 1.4, "HSE06-D3(BJ)": 1.4, "rev-vdW-DF2": 0.96, "RPBE": 0.84, "ωB97M-V on a cluster": 1.5}, {"member": "none", "r²SCAN+rVV10": 1.41, "HSE06-D3(BJ)": 1.4, "rev-vdW-DF2": 0.97, "RPBE": 0.86, "ωB97M-V on a cluster": 1.51}, {"member": "strained by +1.5% in its plane", "r²SCAN+rVV10": 1.4, "HSE06-D3(BJ)": 1.4, "rev-vdW-DF2": 0.97, "RPBE": 0.87, "ωB97M-V on a cluster": 1.51}], "agreement": {"margin": 0.03, "all methods but RPBE and ωB97M-V on a cluster": {"on_each_member's_sign": {"agree": 4, "disagree": 0}, "on_each_pair's_order": {"agree": 0, "disagree": 0, "too_close_to_tell": 6}}, "all methods": {"on_each_member's_sign": {"agree": 4, "disagree": 0}, "on_each_pair's_order": {"agree": 0, "disagree": 0, "too_close_to_tell": 6}}, "HSE06-D3(BJ) against r²SCAN+rVV10": {"on_each_member's_sign": {"agree": 4, "disagree": 0}, "on_each_pair's_order": {"agree": 0, "disagree": 0, "too_close_to_tell": 6}, "mean_difference": -0.0025, "mean_absolute_difference_as_percent_of_the_mean_size": 0.2, "mean_absolute_difference_in_changes_between_members_as_percent_of_their_mean_size": null}, "rev-vdW-DF2 against r²SCAN+rVV10": {"on_each_member's_sign": {"agree": 4, "disagree": 0}, "on_each_pair's_order": {"agree": 0, "disagree": 0, "too_close_to_tell": 6}, "mean_difference": -0.44, "mean_absolute_difference_as_percent_of_the_mean_size": 31.4, "mean_absolute_difference_in_changes_between_members_as_percent_of_their_mean_size": null}, "RPBE against r²SCAN+rVV10": {"on_each_member's_sign": {"agree": 4, "disagree": 0}, "on_each_pair's_order": {"agree": 0, "disagree": 0, "too_close_to_tell": 6}, "mean_difference": -0.552, "mean_absolute_difference_as_percent_of_the_mean_size": 39.5, "mean_absolute_difference_in_changes_between_members_as_percent_of_their_mean_size": null}, "ωB97M-V on a cluster against r²SCAN+rVV10": {"on_each_member's_sign": {"agree": 4, "disagree": 0}, "on_each_pair's_order": {"agree": 0, "disagree": 0, "too_close_to_tell": 6}, "mean_difference": 0.1, "mean_absolute_difference_as_percent_of_the_mean_size": 7.1, "mean_absolute_difference_in_changes_between_members_as_percent_of_their_mean_size": null}}}]}